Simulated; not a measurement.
{"formula": "Li2Pb3NpSe6", "space_group": "C2/m", "property": "effective masses", "method": {"name": "r²SCAN+rVV10 without spin–orbit coupling or phonons, as the bare bands' conductivity masses, averaged over each edge's carriers at 300 K", "program": "The DFT code and BoltzTraP2 26.3.1", "known_error": "We have no test on magnets or on bands as narrow as its electrons', whose masses depend strongly on the functional, and whose real carriers often hop as small polarons."}, "notes": ["A carrier's mass is the harmonic mean over directions.", "The distance to the next band is the least at one k-point, among the states within 0.1 eV of the edge.", "The masses are averaged over magnetic domains.", "The moments are held in their order, which a real crystal may have lost at 300 K. Another order, even of nearly the same energy, can halve or double a heavy mass.", "In reality an actinide's 5f bands are much changed by spin–orbit coupling and by correlation, which are left out, so the figures for any edge that is made of them are only a rough guide.", "The remaining notes are on the crystal's structure and ground state.", "A partly filled 5f shell has several states in r²SCAN, and a calculation can end in one that is up to 0.1 eV per atom above the lowest, with another gap and another ranking of the magnetic orders.", "The ground state's moments on neptunium are the spins alone, without the orbital moments that spin–orbit coupling brings. The real moments on neptunium, and their order, may be quite different, or they may vanish.", "r²SCAN puts the filled 5f levels of neptunium too high and the empty ones too low, so the real gap may be much wider than r²SCAN's.", "With spin–orbit coupling a gap in r²SCAN+rVV10 is usually too narrow, so it needn't be nearer the real one than the gap without.", "r²SCAN+rVV10 can choose the wrong magnetic order, or give one to a crystal that really has none."], "caution": "Some of these results are doubtful; see the notes after them.", "structure": {"cell": {"a": 7.171, "b": 12.419, "c": 7.353, "beta": 108.43}, "sites": [["Li", "4g", 0, 0.173, 0], ["Pb", "2c", 0, 0, 0.5], ["Pb", "4h", 0, 0.3339, 0.5], ["Np", "2b", 0, 0.5, 0], ["Se", "4i", 0.253, 0, 0.236], ["Se", "8j", 0.2398, 0.3373, 0.2218]], "relaxed_in": "r²SCAN+rVV10", "starting_structure": "a calculated one from the Alexandria database"}, "values": {"electron_mass_mₑ": 5.7, "electron_masses_by_direction_mₑ": {"at 8° from c": 3.9, "along b": 5.5, "at 8° from the normal to the bc plane": 12}, "electron_density_of_states_mass_mₑ": 7.7, "effective_density_of_conduction_states_at_300_K_per_cm3": 5.4e+20, "distance_to_the_next_conduction_band_of_its_spin_eV": 0.0, "hole_mass_mₑ": 0.63, "hole_masses_by_direction_mₑ": {"at 7° from c": 0.42, "at 7° from the normal to the bc plane": 0.66, "along b": 1.2}, "hole_density_of_states_mass_mₑ": 0.83, "effective_density_of_valence_states_at_300_K_per_cm3": 1.9e+19, "distance_to_the_next_valence_band_of_its_spin_eV": 0.12}, "ground_state": {"method": "r²SCAN+rVV10", "program": "dft", "energy_above_hull_meV_per_atom": 17, "magnetic_order": "antiferromagnetic"}, "notes_on_the_results": {"notes": ["The magnetic cell is twice as large as the crystal's primitive cell. That folds the bands, so the next band can be the same one, brought from another wavevector.", "A check of the slopes at some points suggests that the interpolation makes the electrons about 11% too heavy.", "The remaining notes are on the crystal's structure and ground state.", "The ground state's band edges weren't searched for again with spin–orbit coupling, so its gap with that may be too wide."]}, "run_times": {"this_property": ["r²SCAN+rVV10 single point with band energies, 7 runs (24 atoms, 72 k-points, spin-polarised): from 12 min (bands at 43 k-points) to 20 min (bands at 291 k-points) on 32 vCPUs (Intel Xeon), summing to 1.9 h.", "BoltzTraP2, band interpolation and Boltzmann transport (24 atoms, 14 bands, 609 irreducible k-points): 33 s on 4 vCPUs (Intel Xeon).", "Together these used 62 vCPU-hours."]}}